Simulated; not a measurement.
{"formula": "GeTaF7", "space_group": "P2_1", "property": "relaxed structure and formation energy", "method": {"name": "r²SCAN+rVV10", "program": "dft", "known_error": "On layered crystals in our tests, it missed measured formation enthalpies by 0.08 eV per atom and volumes by 1.9% on average; but in 131 F-rich crystals, r²SCAN+rVV10, mostly without a U, made every volume smaller than the measured one, by 6% on average. Its competing phases and elements may have used any of our builds. Put on one zero, their energies agreed within 0.13 meV per atom in nine of ten, but about one magnetic run in fifty ended in another state."}, "notes": ["A learned potential took the relaxation's first steps, and DFT finished it. No distortion of lower symmetry was looked for, except any that an order of spins or orbitals brings, so the crystal may be unstable against one.", "The values with spin–orbit coupling rest on a further run, with no atom moved. All the others leave it out.", "The hull is built from a list of measured and predicted phases of these elements, in the same method. Most of those were relaxed by a learned potential and then loosely by DFT, which in a few left the potential's cell as it was.", "In our tests the cohesive energies of 22 transition metals missed by 0.4 eV per atom on average, and a compound carries its elements' errors in proportion.", "A label such as F1 counts that element's sites, in the structure's order.", "The gap of a halide in r²SCAN+rVV10 is typically 25 to 35% too narrow, by our tests."], "caution": "Some of these results are doubtful; see the notes after them.", "structure": {"cell": {"a": 4.871, "b": 7.359, "c": 6.556, "beta": 93.13}, "sites": [["Ge", "2a", 0.0981, 0, 0.1735], ["Ta", "2a", 0.4568, 0.4606, 0.2991], ["F", "2a", 0.1553, 0.4478, 0.4634], ["F", "2a", 0.1969, 0.6088, 0.137], ["F", "2a", 0.2188, 0.2554, 0.1529], ["F", "2a", 0.306, 0.7593, 0.6815], ["F", "2a", 0.3282, 0.1691, 0.6996], ["F", "2a", 0.3783, 0.9759, 0.403], ["F", "2a", 0.3959, 0.9479, -0.0052]], "relaxed_in": "r²SCAN+rVV10", "before_relaxation": {"source": "a guess, made by putting other elements into another crystal's structure, and relaxing or resizing it with learned potentials", "space_group": "P2_1", "cell": {"a": 5.049, "b": 7.542, "c": 6.567, "beta": 92.58}, "sites": [["Ge", "2a", 0.1227, 0, 0.1752], ["Ta", "2a", 0.4514, 0.4549, 0.2951], ["F", "2a", 0.1737, 0.4321, 0.4725], ["F", "2a", 0.1858, 0.5911, 0.1423], ["F", "2a", 0.2283, 0.2478, 0.1531], ["F", "2a", 0.3088, 0.7643, 0.6859], ["F", "2a", 0.3522, 0.163, 0.7132], ["F", "2a", 0.3734, 0.9818, 0.4101], ["F", "2a", 0.4147, 0.9436, 0.0039]]}}, "values": {"formation_energy_eV_per_atom": -3.066, "energy_above_hull_meV_per_atom": 0, "cohesive_energy_eV_per_atom": 5.13, "band_gap_eV": 4.76, "gap_is_direct": false, "least_direct_gap_eV": 4.86, "density_g_per_cm3": 5.47, "volume_Å3_per_atom": 13.04, "magnetic_order": "none", "formation_energy_with_spin_orbit_eV_per_atom": -3.063, "band_gap_with_spin_orbit_eV": 4.67, "least_direct_gap_with_spin_orbit_eV": 4.79, "dimensions_of_bonding": 2, "is_polar": true, "nearest_neighbours_Å": {"Ta–F": 1.86, "Ge–F": 1.95}, "neighbours": {"Ge": "4 F (1 at 1.95, 2 at 1.98 and 1 at 2.56 Å) [GeF₃ trigonal pyramid; 1 more F at 2.77 Å]", "Ta": "7 F at 1.86 to 2.10 Å", "F1, F4 and F5": "1 Ta at 1.86 to 1.88 Å", "F2": "1 Ta at 1.94 Å and 1 Ge at 2.56 Å (Ta–F–Ge 126°)", "F3, F6 and F7": "1 Ge at 1.95 to 1.98 Å and 1 Ta at 2.07 to 2.10 Å (Ge–F–Ta 144 to 159°)"}, "shortest_distances_of_other_pairs_Å": {"Ge–Ta": 3.88}, "lowest_mixture_of_other_formulas": [{"formula": "TaF5", "space_group": "C2/m", "share_of_atoms": 0.667, "formation_energy_eV_per_atom": -3.488, "structure_is_from": "the Materials Project"}, {"formula": "Ge3F8", "space_group": "P2_1/c", "share_of_atoms": 0.306, "formation_energy_eV_per_atom": -2.425, "structure_is_from": "the Materials Project"}, {"formula": "Ge", "share_of_atoms": 0.028}], "energy_above_that_mixture_meV_per_atom": 0}, "notes_on_the_results": {"notes": ["In a separate calculation of its elastic constants at 0 K, a strain lowered the structure's energy, so it came out mechanically unstable. These values are for it undistorted.", "Through its 4 F, Ge shares corners with 4 Ta. Through its 7 F, Ta shares corners with 4 Ge.", "The strongest bonds, judged by their lengths, form layers, and the shortest contact between those is Ge–F at 2.56 Å.", "The formation energy is relative to diamond Ge, bcc Ta and F₂ molecules.", "Another structure of this formula, one built by analogy with a form of PbTaF₇, in space group P2_1/m, lies 5 meV per atom above the crystal, which counts as a tie, and has nearly the same volume.", "No moments survive from a start with parallel spins.", "The band gap is indirect, from a point near k = (0.05, 0.14, −0.42) to a point near k = (0.46, 0, −0.39). The least direct gap lies at a point near k = (0.18, 0.09, −0.34). Here k is in the reciprocal axes of the conventional cell."]}, "run_times": {"relaxation_and_ground_state": ["The learned potential PET-MAD, first guess at the structure, which DFT may not use (18 atoms): 13 s on 4 vCPUs (AMD EPYC).", "r²SCAN+rVV10 single point (18 atoms, 45 k-points, spin-polarised): 10 s on 16 vCPUs (AMD EPYC).", "r²SCAN+rVV10 single point (18 atoms, 24 k-points): 11 s on 4 vCPUs (AMD EPYC).", "r²SCAN+rVV10 relaxation, 2 runs (18 atoms): 17 s (180 k-points, 2 steps) and 20 s (45 k-points, 9 steps) on 16 vCPUs (AMD EPYC).", "r²SCAN+rVV10 single point with band energies, 2 runs (18 atoms, 45 k-points): 9 s (bands at 47 k-points) and 18 s (bands at 110 k-points) on 16 vCPUs (AMD EPYC).", "r²SCAN+rVV10 single point with band energies (18 atoms, 45 k-points, bands at 15 k-points): 22 s on 4 vCPUs (AMD EPYC).", "r²SCAN+rVV10+SOC single point with band energies (18 atoms, 24 k-points, bands at 16 k-points): 18 s on 16 vCPUs (AMD EPYC).", "Together these used 28 vCPU-minutes."]}}